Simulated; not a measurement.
{"formula": "RaAsS3", "space_group": "P2_1/c", "property": "relaxed structure and formation energy", "method": {"name": "r²SCAN+rVV10", "program": "dft", "known_error": "On compounds with a large volume per atom in our tests, it missed measured formation enthalpies by 0.06 eV per atom and volumes by 1.7% on average."}, "notes": ["A learned potential took the relaxation's first steps, and DFT finished it. No distortion of lower symmetry was looked for, except any that an order of spins or orbitals brings, so the crystal may be unstable against one.", "The values with spin–orbit coupling rest on a further run, with no atom moved. All the others leave it out.", "The hull is built from a list of measured and predicted phases of these elements, in the same method. Most of those were relaxed by a learned potential and then loosely by DFT, which in a few left the potential's cell as it was.", "A label such as S1 counts that element's sites, in the structure's order.", "The formation energy is relative to bcc Ra, grey As and orthorhombic S₈.", "Our list of phases has no other structure of this formula, so none was compared.", "Nearly all the compounds of Ra from which the hull is built are copies of like elements' compounds, so a missing competing phase is likelier than usual.", "Radium has no stable isotope, so this crystal is radioactive.", "The gap in r²SCAN+rVV10 is typically 20 to 30% too narrow, by our tests."], "caution": "Some of these results are doubtful; see the notes after them.", "values": {"formation_energy_eV_per_atom": -1.143, "energy_above_hull_meV_per_atom": 1, "cohesive_energy_eV_per_atom": 3.94, "band_gap_eV": 2.61, "gap_is_direct": false, "least_direct_gap_eV": 2.63, "density_g_per_cm3": 4.65, "volume_Å3_per_atom": 28.37, "magnetic_order": "none", "formation_energy_with_spin_orbit_eV_per_atom": -1.141, "band_gap_with_spin_orbit_eV": 2.61, "least_direct_gap_with_spin_orbit_eV": 2.62, "dimensions_of_bonding": 3, "is_polar": false, "nearest_neighbours_Å": {"As–S": 2.15, "Ra–S": 3.32}, "neighbours": {"Ra": "9 S at 3.32 to 3.71 Å", "As": "3 S at 2.15 Å and 1 As at 2.45 Å", "S1": "1 As at 2.15 Å and 3 Ra (2 at 3.32 and 1 at 3.41 Å)", "S2": "1 As at 2.15 Å and 3 Ra (1 at 3.38, 1 at 3.41 and 1 at 3.47 Å)", "S3": "1 As at 2.15 Å and 3 Ra (1 at 3.35, 1 at 3.47 and 1 at 3.71 Å)"}, "shortest_distances_of_other_pairs_Å": {"Ra–As": 3.93}, "lowest_mixture_of_other_formulas": [{"formula": "Ra3As2S8", "space_group": "P-3m1", "share_of_atoms": 0.65, "formation_energy_eV_per_atom": -1.293, "structure_is_by_analogy": true}, {"formula": "Ra2As2S5", "space_group": "Pca2_1", "share_of_atoms": 0.225, "formation_energy_eV_per_atom": -1.258, "structure_is_by_analogy": true}, {"formula": "As2S3", "space_group": "P2_1/c", "share_of_atoms": 0.125, "formation_energy_eV_per_atom": -0.172, "structure_is_from": "the Materials Project"}], "energy_above_that_mixture_meV_per_atom": 1}, "structure": {"cell": {"a": 6.964, "b": 7.913, "c": 12.293, "beta": 123.12}, "sites": [["Ra", "4e", 0.2076, 0.098, 0.2493], ["As", "4e", 0.1173, 0.62, 0.065], ["S", "4e", 0.1325, 0.1975, 0.9588], ["S", "4e", 0.2921, 0.794, 0.4752], ["S", "4e", 0.3277, 0.525, 0.2597]], "relaxed_in": "r²SCAN+rVV10", "before_relaxation": {"source": "a guess, made by putting other elements into another crystal's structure, with its cell estimated from like compounds, by learned potentials and a fit to DFT's volumes", "space_group": "P2_1/c", "cell": {"a": 7.019, "b": 7.954, "c": 12.296, "beta": 123.81}, "sites": [["Ra", "4e", 0.2331, 0.0536, 0.2395], ["As", "4e", 0.0804, 0.6246, 0.0674], ["S", "4e", 0.2116, 0.231, 0.9754], ["S", "4e", 0.2665, 0.7478, 0.5014], ["S", "4e", 0.284, 0.5357, 0.264]]}}, "notes_on_the_results": {"notes": ["The crystal's relaxation moved far from the starting structure.", "Through its 9 S, Ra shares faces with 2 Ra, edges with 2 Ra and 3 As, and corners with 8 Ra and 3 As. Through its 3 S, As shares edges with 3 Ra, and corners with 3 Ra.", "No moments survive from a start with parallel spins.", "The band gap is indirect, from a point near k = (0.45, 0.34, −0.62) to a point near k = (0.04, 0.25, −0.27). The least direct gap lies at a point near k = (0.02, 0.32, −0.22). Here k is in the reciprocal axes of the conventional cell."]}, "run_times": {"relaxation_and_ground_state": ["The learned potential PET-MAD, first guess at the structure, which DFT may not use (20 atoms): 13 s on 4 vCPUs (AMD EPYC).", "r²SCAN+rVV10 single point, 2 runs (20 atoms): 31 s (72 k-points) and 62 s (24 k-points, spin-polarised) on 16 vCPUs (Intel Xeon).", "r²SCAN+rVV10 single point (20 atoms, 12 k-points): 54 s on 4 vCPUs (Intel Xeon).", "r²SCAN+rVV10 relaxation (20 atoms, 24 k-points, 10 steps): 2.4 min on 16 vCPUs (Intel Xeon).", "r²SCAN+rVV10 single point with band energies, 4 runs (20 atoms, 24 k-points): from 16 s (bands at 54 k-points) to 44 s (bands at 60 k-points) on 16 vCPUs, summing to 2.2 min.", "r²SCAN+rVV10+SOC single point with band energies (20 atoms, 12 k-points, bands at 17 k-points): 3.5 min on 16 vCPUs (Intel Xeon).", "Together these used 2.6 vCPU-hours."]}}